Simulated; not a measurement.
{"reaction": "GeCl2(PMe3) → GeCl2 + PMe3", "what": "Loss of PMe3 from dichloro(trimethylphosphine)germanium as a neutral molecule, in the gas", "ligands": {"PMe3": "trimethylphosphine"}, "about": "Each species is calculated as one uncharged molecule in vacuum, in its lowest form found, whatever its form in a real solid, liquid or vapour. Molecules are chosen to fill series, and some have never been made.", "series": ["Loss of PMe3 from MCl2(PMe3) as a neutral molecule, in the gas", "Loss of L from GeCl2L as a neutral molecule, in the gas"], "method": {"program": "The DFT code, in Gaussian basis sets, with all electrons and scalar relativity (X2C).", "structures": "Shapes, conformers and spins were searched with the learned potential OrbMol-v2. The lowest few of each spin were then relaxed in PBE0-D3(BJ), which also gave the harmonic vibrations. That used x2c-TZVPPall on C and H, and the energies' basis on other atoms.", "energies": "Single points on those structures, each with a search for lower electronic states, in x2c-TZVPPall (quadruple zeta from K on) with added diffuse functions, and with no counterpoise correction. Open shells are unrestricted, and so is a singlet where that lowers it. Each species has the spin that is lowest in ωB97M-V, which is the main method. ωB97M(2) is a double hybrid.", "CCSD(T)": "On restricted Hartree–Fock orbitals, in x2c-TZVPPall, plus MP2's change on going to x2c-QZVPPall with added diffuse functions. Hf to Hg instead have cc-pwCVTZ-PP and cc-pwCVQZ-PP, with core potentials. The valence is correlated, with any shells just under it, and the rest is frozen. It isn't extrapolated to a complete basis.", "thermal_terms": "An ideal gas at 1 bar, of rigid rotors with PBE0-D3(BJ)'s unscaled harmonic vibrations. The entropy of modes under about 100 cm⁻¹ is damped by Grimme's formula. Only one conformer counts, so entropies and free energies of floppy molecules are rough. All the methods share these terms, and the spin–orbit shift.", "charges_and_bond_orders": "Intrinsic charges and spin populations come from the DFT code's own form of intrinsic atomic orbitals, and bond orders are Wiberg–Mayer indices in similar orbitals.", "spin_orbit_coupling": "Only degenerate radicals' first-order lowering is counted, from their PBE0 orbitals, or for a free atom from the DFT code's built-in PBE atom."}, "check_against_measurements": "This reaction counts as unchecked, as the check had too few cases like it. On 25 measured binding enthalpies of neutral ligands (mostly CO on transition metals, and amines and ethers on group 13), ωB97M-V is off by a mean of 13 kJ/mol (12%), and misses the marks that were set beforehand.", "check_of_the_search": "Of 139 random reactions that were searched again, with 2.5 times the effort and other random starts, 0 of 263 species and 2 of 32 saddles came out over 4 kJ/mol lower. The largest fall in a barrier was 41 kJ/mol (13%). The reaction enthalpies moved by a mean of 0.1 kJ/mol (0.04%). That leaves out 1 whose repeat hadn't ended.", "products_less_reactants": {"enthalpy_at_298_K_kJ_per_mol": {"ωB97M-V": 102.5, "PBE0-D3(BJ)": 119.7, "r²SCAN-D4": 116.3, "ωB97M(2)": 104.7, "CCSD(T)": 102.6}, "agreement": "The 5 values agree on its sign. They span 17 kJ/mol, or 17% of ωB97M-V's.", "its_parts_kJ_per_mol": {"ωB97M-V electronic energy": 109.7, "spin–orbit shift": 0.0, "PBE0-D3(BJ) zero-point energy": -5.7, "heating to 298 K": -1.5}, "PBE0-D3(BJ)_entropy_at_298_K_J_per_mol_K": 156, "ωB97M-V_Gibbs_energy_at_1_bar_kJ_per_mol": {"298 K": 56, "500 K": 23, "700 K": -10}, "D3(BJ)_dispersion's_part_of_PBE0's_value_kJ_per_mol": 20.3}, "the_broken_bond_in_PBE0-D3(BJ)": {"ligand": "PMe3", "distances_Å": {"Ge–P": 2.477}, "bond_order": 0.74, "relaxed_force_constant_N_per_m": 88, "ligand's_intrinsic_charge_e": 0.5, "ligand's_Bader_charge_e": 0.29, "electronic_energy_to_part_the_unrelaxed_fragments_kJ_per_mol": 154, "their_relaxation_afterwards_kJ_per_mol": {"the rest": -10, "the ligand": -18}}, "ceilings_on_the_rate": {"method": "A rough ceiling, as no path was searched: the equilibrium constant, times the rate at which the two products would rejoin if every collision of hard spheres 5 Å across did so, and at most kT/h. A barrier to rejoining, a change of spin or the need to line up makes the real rate lower, perhaps by powers of ten. It's the forward rate alone, in the high-pressure limit, so a small molecule at a reactor's pressure can be far slower, and a surface far faster. The rates aren't checked against measurements, and an error of 10 kJ/mol changes one 8-fold at 300 °C. The methods share their entropies, whose error can be tenfold too, and isn't in the spread.", "200 °C": {"log10_of_the_rate_per_s": {"ωB97M-V": 6.7, "PBE0-D3(BJ)": 4.8, "r²SCAN-D4": 5.2, "ωB97M(2)": 6.5, "CCSD(T)": 6.7}, "spread_across_methods_in_powers_of_ten": 1.9, "in_ωB97M-V": {"set_by": "the products' parting", "ΔH_kJ_per_mol": 100, "log10_of_the_prefactor_of_exp(−ΔH/RT)_per_s": 17.7}}, "300 °C": {"log10_of_the_rate_per_s": {"ωB97M-V": 8.7, "PBE0-D3(BJ)": 7.1, "r²SCAN-D4": 7.4, "ωB97M(2)": 8.5, "CCSD(T)": 8.7}, "spread_across_methods_in_powers_of_ten": 1.6, "in_ωB97M-V": {"set_by": "the products' parting", "ΔH_kJ_per_mol": 98, "log10_of_the_prefactor_of_exp(−ΔH/RT)_per_s": 17.7}}, "400 °C": {"log10_of_the_rate_per_s": {"ωB97M-V": 10.1, "PBE0-D3(BJ)": 8.7, "r²SCAN-D4": 9.0, "ωB97M(2)": 9.9, "CCSD(T)": 10.1}, "spread_across_methods_in_powers_of_ten": 1.3, "in_ωB97M-V": {"set_by": "the products' parting", "ΔH_kJ_per_mol": 97, "log10_of_the_prefactor_of_exp(−ΔH/RT)_per_s": 17.6}}}, "species": [{"species": "GeCl2(PMe3)", "name": "dichloro(trimethylphosphine)germanium", "formula": "C3H9Cl2GeP", "spin": "singlet", "starts_relaxed": {"by the learned potential": 40, "by DFT, until clearly higher": 1}, "in_PBE0-D3(BJ)": {"bonds_to_the_centre": [{"ligand": "Cl", "count": 2, "distances_Å": {"Ge–Cl": 2.271}, "bond_order": 0.8, "relaxed_force_constant_N_per_m": 144, "ligand's_intrinsic_charge_e": -0.42}, {"ligand": "PMe3", "count": 1, "distances_Å": {"Ge–P": 2.477}, "bond_order": 0.74, "relaxed_force_constant_N_per_m": 88, "ligand's_intrinsic_charge_e": 0.5}], "angles_degrees": {"Cl–Ge–Cl": [101], "Cl–Ge–P": [86]}, "centre's_charge_e": {"intrinsic": 0.34, "Bader": 0.97}, "dipole_moment_D": 6.81, "highest_filled_level_eV": -6.55, "orbital_gap_eV": 5.73, "zero_point_energy_kJ_per_mol": 306.7, "entropy_at_298_K_J_per_mol_K": 455, "strongest_harmonic_infrared_bands_[cm⁻¹,km/mol]": [[323, 90], [345, 33], [968, 61], [976, 114], [1310, 37]], "atoms_Å": "Ge 0.000 0.000 0.000; Cl 0.090 -0.734 2.147; Cl 0.044 2.248 0.322; C 3.231 -1.548 0.162; P 2.473 0.096 0.092; C 3.100 0.986 1.533; C 3.192 0.924 -1.349; H 2.961 -2.115 -0.730; H 2.840 -2.069 1.037; H 4.318 -1.482 0.231; H 2.706 2.001 1.509; H 2.729 0.493 2.431; H 4.191 1.003 1.533; H 2.777 1.931 -1.407; H 4.279 0.981 -1.274; H 2.921 0.383 -2.256"}}, {"species": "GeCl2", "name": "germanium dichloride", "formula": "Cl2Ge", "spin": "singlet", "spins_tried": ["singlet", "triplet"], "starts_relaxed": {"by the learned potential": 14, "by DFT, until clearly higher": 7}, "in_PBE0-D3(BJ)": {"bonds_to_the_centre": [{"ligand": "Cl", "count": 2, "distances_Å": {"Ge–Cl": 2.182}, "bond_order": 1.04, "relaxed_force_constant_N_per_m": 213, "ligand's_intrinsic_charge_e": -0.31}], "angles_degrees": {"Cl–Ge–Cl": [100]}, "centre's_charge_e": {"intrinsic": 0.61, "Bader": 1.14}, "dipole_moment_D": 2.1, "highest_filled_level_eV": -8.22, "orbital_gap_eV": 5.13, "zero_point_energy_kJ_per_mol": 5.6, "entropy_at_298_K_J_per_mol_K": 296, "strongest_harmonic_infrared_bands_[cm⁻¹,km/mol]": [[155, 2], [380, 124], [403, 49]], "atoms_Å": "Ge 0.000 0.000 0.000; Cl 1.237 0.302 -1.771; Cl 1.312 -1.291 1.171"}}, {"species": "PMe3", "name": "trimethylphosphine", "formula": "C3H9P", "smiles": "CP(C)C", "spin": "singlet"}], "run_times": ["search over shapes, conformers and spins, with the learned potential OrbMol-v2, 3 runs (3 to 16 atoms): 15 to 69 s each on 4 vCPUs (AMD EPYC).", "PBE0-D3(BJ) relaxations and vibrations, in the DFT code (16 atoms): 142 s on 8 vCPUs (AMD EPYC).", "single points in four functionals, with PBE0's charges and bond orders, in the DFT code (16 atoms): 123 s on 8 vCPUs (AMD EPYC).", "PBE0-D3(BJ) relaxations and vibrations, in the DFT code, 2 runs (3 to 13 atoms): 23 to 89 s each on 4 vCPUs (AMD EPYC).", "single points in four functionals, with PBE0's charges and bond orders, in the DFT code, 2 runs (3 to 13 atoms): 13 to 56 s each on 4 vCPUs (AMD EPYC).", "CCSD(T) in a triple-zeta basis, and MP2 in a quadruple-zeta one, in the DFT code, 2 runs (13 to 16 atoms): 18 to 334 s each on 16 vCPUs (AMD EPYC).", "CCSD(T) in a triple-zeta basis, and MP2 in a quadruple-zeta one, in the DFT code (3 atoms): 6 s on 4 vCPUs (AMD EPYC).", "PBE0-D3(BJ) single points of the two unrelaxed fragments, in the DFT code (3 atoms): 10 s on 4 vCPUs (AMD EPYC)."]}